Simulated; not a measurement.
{"formula": "BaTi2(P2O7)2", "space_group": "C2/c", "property": "band gap and magnetic moments under pressure", "method": {"name": "r²SCAN+U (U = 1.4 eV on Ti), from cells of slightly less and more volume with the shape and atoms relaxed, at 0 K", "program": "dft", "known_error": "In our tests of r²SCAN on nine mostly stiff crystals without moments, the gap's dE/d ln V was on average 1.0 eV from the measured one and its dE/dP 7 meV per GPa, though a soft crystal's error per GPa can be many times that, and those tests say nothing of a magnet's slopes."}, "notes": ["The remaining notes are on the crystal's structure and ground state.", "r²SCAN+U can choose the wrong magnetic order, or give one to a crystal that really has none.", "A U can give moments to a compound with one d electron that really has none, as it does the metal SrVO₃, and VO₂, whose ions really pair."], "caution": "Some of these results are doubtful; see the notes after them.", "structure": {"cell": {"a": 10.691, "b": 10.623, "c": 9.864, "beta": 102.65}, "sites": [["Ba", "4c", 0.25, 0.25, 0], ["Ti", "4a", 0, 0, 0], ["Ti", "4e", 0, 0.4472, 0.25], ["P", "8f", 0.0578, 0.3128, 0.5596], ["P", "8f", 0.2211, 0.0445, 0.2979], ["O", "8f", 0.0187, 0.179, 0.5825], ["O", "8f", 0.0356, 0.403, 0.8929], ["O", "8f", 0.0687, 0.3365, 0.4114], ["O", "8f", 0.1471, 0.0174, 0.4091], ["O", "8f", 0.1366, 0.0811, 0.1594], ["O", "8f", 0.1839, 0.4389, 0.2056], ["O", "8f", 0.1963, 0.3287, 0.6605]], "relaxed_in": "r²SCAN+U (U = 1.4 eV on Ti)", "starting_structure": "a calculated one from the Materials Project"}, "values": {"gap_slope_with_pressure_meV_per_GPa": 8.6, "gap_slope_with_log_volume_eV": -0.49, "least_direct_gap_slope_with_log_volume_eV": -0.32, "log_moment_slope_with_log_volume": 0.03, "hydrostatic_bulk_modulus_GPa": 57.4}, "ground_state": {"method": "r²SCAN+U", "program": "dft", "energy_above_hull_meV_per_atom": 8, "band_gap_eV": 1.81, "magnetic_order": "ferromagnetic", "kind_of_order_is_decided_in_this_method": false}, "notes_on_the_results": {"notes": ["With 2% less and more volume (steps of 0.02 in ln V), and the shape and atoms relaxed, in the same magnetic order, the pressure changes by +1.12 and −1.17 GPa, which is a bulk modulus of 57.4 GPa. Each 1% of volume changes a by 0.13%, b by 0.46% and c by 0.43%, and the angles too.", "The r²SCAN+U gap changes by +9 meV when squeezed and by −11 meV when stretched, so dE/d ln V is −0.49 eV and dE/dP is 8.6 meV per GPa.", "The least direct gap changes by +5 meV when squeezed and by −8 meV when stretched, so its dE/d ln V is −0.32 eV and its dE/dP is 5.6 meV per GPa.", "The integral of the spin density's size, which is 0.10 μB per atom, changes by −0.08% when squeezed and by +0.03% when stretched, so d ln m/d ln V is 0.03. The net moment doesn't change.", "A slope of under 1 eV in the volume is within the method's error, so even its sign is unsure.", "The remaining notes are on the crystal's structure and ground state.", "The magnetic order is undecided, since the lowest states are too close to rank with confidence.", "The gap depends on the order: in r²SCAN+U and on the same k-points, another state, with a net moment of 1.0 μB per formula unit, has a gap that is 0.05 eV wider."]}, "run_times": {"this_property": ["r²SCAN+U relaxation in a fixed cell, 7 runs (42 atoms, 75 k-points, spin-polarised): from 57 s (2 steps) to 3.4 min (8 steps) on 16 vCPUs (AMD EPYC), summing to 17 min.", "r²SCAN+U single point with band energies, 3 runs (42 atoms, 75 k-points, bands at 52 k-points, spin-polarised): 75 to 93 s each on 16 vCPUs (AMD EPYC), summing to 4.2 min.", "Together these used 5.6 vCPU-hours."]}}